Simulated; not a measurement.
{"material": "amorphous Si₆₅Y₂₄Al₁₁ oxide", "nominal_atomic_percent": {"Al": 3.89, "O": 64.6, "Si": 23.01, "Y": 8.5}, "how_its_cells_were_made": "The learned potential PET-MAD-S 1.6 cooled 6 melts of about 98 atoms (starting temperature 3800 to 4200 K) at 84 to 91 K/ps, with its pressure corrected to DFT's, to 45% of their starting temperature, and then to 300 K in a few ps. VASP, in r²SCAN+rVV10 without spin, then relaxed each glass's atoms and volume at 0 K. Springs kept the hot anions from pairing. So fast a quench leaves more disorder than a real glass has, and the composition may really crystallise or unmix.", "cell": "Number 3 of 6. One cell's values scatter about the glass's.", "atoms_in_the_cell": {"Al": 3, "O": 64, "Si": 23, "Y": 9}, "structure": {"method": "A learned potential's quench, last relaxed in r²SCAN+rVV10 by our DFT code.", "cubic_cell_side_angstrom": 11.06, "positions_angstrom": {"Al": [[0.25, 10.66, 2.86], [7.38, 8.18, 5.72], [5.96, 8.3, 1.87]], "O": [[2.71, 0.9, 7.74], [6.44, 1.4, 5.12], [6.02, 10.85, 7.22], [6.55, 9.92, 4.55], [7.86, 9.86, 9.08], [8.07, 7.62, 4.23], [4.18, 5.15, 10.76], [4.76, 0.47, 9.6], [8.43, 5.91, 2.21], [7.18, 4.28, 0.72], [9.69, 5.51, 4.55], [1.97, 1.11, 4.67], [7.73, 2.03, 10.58], [5.52, 8.13, 5.82], [9.52, 5.03, 7.67], [6.09, 6.65, 1.24], [8.91, 8.44, 11.03], [1.46, 0.34, 1.84], [9.07, 3.15, 3.72], [1.16, 6.85, 4.5], [10.77, 7.15, 6.73], [10.95, 4.54, 2.44], [8.24, 9.46, 6.55], [1.9, 5.6, 6.87], [3.24, 7.19, 0.86], [3.88, 10.23, 4.9], [6.14, 4.77, 3.1], [0.85, 9.98, 8.13], [9.43, 7.61, 8.71], [6.57, 3.92, 9.28], [8.02, 1.02, 7.37], [7.53, 9.0, 2.12], [3.59, 5.09, 2.4], [2.19, 1.05, 10.23], [9.48, 1.86, 1.46], [0.39, 3.32, 8.71], [7.91, 6.81, 6.69], [8.1, 10.88, 0.54], [0.74, 7.72, 0.06], [4.58, 5.0, 8.0], [10.12, 0.82, 10.14], [0.2, 5.73, 9.5], [10.37, 7.4, 2.83], [10.1, 9.96, 1.86], [0.32, 3.37, 4.85], [0.47, 9.53, 4.25], [5.37, 9.07, 0.4], [6.9, 7.41, 9.44], [3.01, 7.09, 9.01], [5.69, 2.57, 7.28], [1.75, 5.03, 0.4], [2.14, 8.1, 6.51], [8.31, 0.56, 3.48], [4.26, 3.0, 3.77], [10.72, 1.13, 3.67], [2.46, 9.66, 0.13], [3.88, 2.88, 9.13], [0.12, 1.05, 6.35], [4.89, 8.43, 3.21], [4.33, 5.46, 4.91], [3.82, 0.72, 1.15], [5.83, 0.53, 2.68], [1.67, 8.47, 2.4], [9.22, 4.21, 10.13]], "Si": [[0.63, 8.05, 3.56], [9.31, 6.62, 7.37], [10.38, 4.48, 8.92], [6.49, 1.3, 6.73], [8.19, 8.31, 9.56], [4.57, 4.56, 3.62], [5.07, 9.18, 4.61], [10.35, 4.18, 3.86], [1.19, 6.82, 6.12], [9.06, 6.64, 3.55], [7.61, 10.47, 7.59], [0.55, 1.77, 5.01], [9.29, 1.73, 3.04], [2.03, 8.27, 0.84], [5.22, 3.6, 8.43], [3.2, 5.5, 0.93], [8.72, 9.49, 1.21], [3.48, 1.24, 9.1], [2.43, 0.19, 0.56], [6.9, 5.4, 1.85], [8.98, 1.13, 0.09], [6.79, 0.34, 3.93], [7.68, 3.65, 10.4]], "Y": [[3.72, 1.07, 3.36], [2.42, 4.89, 9.15], [10.77, 5.8, 0.73], [5.78, 0.09, 0.37], [0.43, 1.04, 8.54], [4.05, 6.56, 6.61], [1.96, 10.4, 6.23], [4.93, 7.21, 10.24], [0.93, 8.02, 8.85]]}}, "density": {"method": "The volume that VASP's r²SCAN+rVV10 gave after the learned potential's quench.", "known_error": "It was 4% from the measured density (root mean square) in 45 oxide glasses and dense films.", "g_per_cm3": 3.13}, "thermal_conductivity": {"method": "Calculated by the harmonic theory of Allen and Feldman, in r²SCAN+rVV10 without spin, by our plane-wave PAW DFT code. That relaxed the cell's atoms again at its volume, to 0.003 eV/Å, and found its force constants by perturbation theory, at 500 eV and Γ. They were interpolated to 4×4×4 wavevectors, with the long-ranged forces of the Born charges. A mode's diffusivity sums its couplings to the others by the heat flux, and we gave that sum's delta function a Gaussian's standard deviation of 1.4 meV, which is four spacings of the lower half of the modes. The modes have Bose–Einstein statistics, and the structure is frozen at every temperature. Anharmonicity, the long free paths of sound waves, any electrons' heat and a film's interfaces are left out.", "known_error": "It usually reads low, and it failed its check on films. For about 55 bulk oxide glasses at room temperature, it gave a median 0.8 of the measured value, and 0.65 to 1.1 for eight in ten. About a quarter of those were measured as diffusivities, which we multiplied by our own heat capacities. For 19 oxide and nitride films the median was 0.8 too, but that range was 0.5 to 1.6, and it predicted the changes between one laboratory's films no better than assuming none. In–Zn and In–Ga–Zn oxides read 0.45 to 0.75, and no oxide of Hf or Zr could be checked. Other temperatures are nearly unchecked, and the cold values can be much lower still, as Si₃N₄'s was at 100 K.", "at_300_k_w_per_m_k": 0.752, "along_x_y_and_z_at_300_k_w_per_m_k": [0.701, 0.752, 0.802], "by_temperature_w_per_m_k": {"100 K": 0.391, "150 K": 0.535, "200 K": 0.632, "250 K": 0.701, "300 K": 0.752, "400 K": 0.822, "500 K": 0.866, "600 K": 0.894}}, "dielectric_response": {"method": "Perturbation theory in r²SCAN+rVV10 by our DFT code, on a shifted 2×2×2 mesh, with the ions' part from the harmonic modes at Γ. One soft mode can dominate that part in a cell.", "known_error": "These weren't themselves checked against measurements. In 356 oxide cells both constants were a median 2% above those of a method in VASP, whose static constant erred by about 25% against measured oxides. That one was 1.6 to 1.8 times too high for five of nine films with much La or Zr, and only 0.4 to 0.6 of the four highest measured constants, those of Nb₂O₅, SrTa₂O₆, LaLuO₃ and a bismuth borate.", "electronic_dielectric_constant": 2.65, "static_dielectric_constant": 6.83, "mean_born_charges_e": {"Al": 2.76, "O": -1.79, "Si": 3.22, "Y": 3.57}}, "run_times": ["r²SCAN+rVV10 relaxation, perturbation theory with a field and Allen–Feldman sums in our DFT code (99 atoms): 399 s on 16 vCPUs (AMD EPYC)."]}